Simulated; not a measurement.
{"material": "amorphous SiO₂/largely crystalline HfO₂ with an oxide layer of 50% Sc and 50% Y", "family": "dipole layers between amorphous silica and largely crystalline hafnia", "design": {"dopant": "Y", "codopant": "Sc", "share": 50}, "added_cations_1e14_per_cm2": {"Sc": 3.63, "Y": 3.63}, "method": "Learned potentials made this structure. NEP89 quenched the two films, and PET-MAD relaxed them, and then, with every mass set to 25 u, melted the middle of the stack at 5000 K, held it at 3200 K for 4.5 ps, cooled it to 1400 K in 9 ps and then to 100 K, and relaxed it. r²SCAN at 500 eV (PAW, Γ point, dipole correction) then relaxed it for up to 12 steps, towards 0.12 eV/Å. Atoms tagged 0 stayed where the potentials put them, and those tagged 2 moved as one body. The undoped stacks' and crystalline oxides' values were calculated beforehand in the DFT code, with the same PAW files. A threshold shift is the vacuum step of a blank, which is the same stack with a layer of HfO₂, less this stack's.", "check_against_measurements": "This method missed its check: for six elements, differences between mean shifts were 0.32 V off, where 0.25 was allowed and predicting no change gives 0.44. That supports a large change's direction, and not its size. The other quantities are unchecked. Measured with Sc alone, in other stacks: −0.05 V for a whole film of its oxide, with fixed charge taken out (Adachi et al., ECS Transactions 11(4), 157, 2007). Measured with Y alone, in other stacks: −0.14 V for 0.1 nm of its oxide, and −0.22 V for 0.7 nm (Zheng et al., IEEE Transactions on Electron Devices, 2022).", "limits": "There is no silicon channel, gate metal or fixed charge, and the layer was put at the interface by hand. The potentials have no explicit long-range electrostatics. PET-MAD's energies favour large dipoles more than r²SCAN's do, so it probably exaggerates differences between layers. The slab's free faces can set its gap. The melt's height is fixed by an assumed volume for each oxide, which the added thickness mostly repeats.", "note": "This is one small glass. Its step scatters from glass to glass by 0.6 to 1.2 V, depending on the layer, so only the mean of many is a prediction. A state's shares are as the DFT code divides it among the atoms, and another division would give other shares.", "zero_of_the_shifts": "The blank only adds HfO₂ to HfO₂, which should shift nothing, yet its vacuum step lies 0.26 ± 0.05 V from that of the stack with no layer, for an unknown cause. So the zero of these shifts is unsure by about that much, and those from the blank were mostly more negative than the measured ones.", "threshold_shift_of_all_cells_V": {"mean": -0.287, "standard_error": 0.081, "cells": 128, "mean_from_the_stack_with_no_layer": -0.023}, "r2SCAN": {"vacuum_step_hafnia_less_silica_eV": -1.198, "slab_gap_eV": 3.869, "highest_filled_state_shares": {"O": 0.95, "Si": 0.0, "Hf": 0.03, "Y": 0.01, "Sc": 0.01}, "lowest_empty_state_shares": {"O": 0.4, "Si": 0.0, "Hf": 0.6, "Y": 0.0, "Sc": 0.0}, "threshold_shift_V": -0.428, "largest_force_left_eV_per_angstrom": 0.111, "dopants": {"Sc": {"effective_coordination_number": 5.52, "oxygen_bond_angstrom": 2.094, "share_of_its_oxygens_on_Si": 0.33, "share_of_its_oxygens_on_Hf": 0.71}, "Y": {"effective_coordination_number": 5.73, "oxygen_bond_angstrom": 2.267, "share_of_its_oxygens_on_Si": 0.24, "share_of_its_oxygens_on_Hf": 0.76}}, "Si_O_Si_bridges": 44, "oxygens_on_one_Si": 8, "O_O_bonds": 0}, "structure_from_the_learned_potentials": {"cell_angstrom": [10.5, 10.5, 29.0], "elements": "O Si O O O O O O O O O O O Si Si Si O O Si Si O O O O Si Si O Si Si O Si O Si O O O O Si O Si Si O O O Si O O O O O Si O O O O O O O Si O Si O Si O O Si Si Si Si O O O O Hf O O O Hf O O O Hf O O Hf O O Hf Hf O O Hf O O O O Hf O O O O Hf Hf O Hf O Hf Hf O Hf O O O Hf O O Hf O O Hf O O O Hf Hf O Hf O O O O Hf Hf O O Hf O O O O O Hf O O Y O O O O O O O O Y O O Sc O O Sc Y Sc Y Sc", "tags": "10011000111011110011001000001110011011000111110101101001111000011100110012112122211122112221111112212122222121121222112122112111221221122111222111111111111111111111", "positions_angstrom": [[8.988, 8.394, 13.051], [8.002, 7.991, 6.085], [7.133, 3.147, 7.456], [7.849, 6.509, 9.492], [2.509, 5.723, 11.127], [8.863, 3.274, 5.548], [6.727, 7.056, 5.698], [1.797, 2.548, 8.535], [9.359, 8.394, 10.281], [3.854, 0.436, 16.525], [6.092, 7.156, 13.637], [3.029, 1.208, 6.621], [0.131, 10.034, 15.895], [6.2, 0.888, 10.999], [10.25, 2.992, 12.105], [5.182, 3.084, 12.806], [7.755, 9.486, 5.423], [6.931, 1.698, 5.199], [6.062, 5.56, 13.898], [3.354, 1.053, 13.302], [6.109, 5.636, 7.831], [7.339, 0.576, 7.559], [10.249, 3.108, 10.467], [2.779, 5.827, 8.436], [5.842, 5.8, 6.244], [6.678, 1.872, 8.326], [9.803, 2.257, 8.004], [6.895, 0.259, 6.0], [4.639, 9.018, 9.52], [0.297, 6.79, 12.025], [1.457, 5.692, 12.394], [10.271, 7.116, 8.216], [10.006, 3.238, 6.685], [2.664, 0.558, 11.907], [5.36, 5.408, 15.341], [5.298, 10.439, 6.003], [5.353, 4.68, 12.702], [7.812, 3.335, 14.206], [10.113, 4.796, 7.131], [2.876, 5.554, 6.837], [8.895, 7.682, 8.874], [7.075, 1.678, 9.852], [0.543, 2.236, 16.041], [5.15, 10.197, 10.513], [10.02, 8.219, 11.777], [0.325, 1.522, 12.449], [8.03, 8.326, 7.669], [4.991, 5.861, 10.069], [1.516, 6.285, 6.252], [5.311, 2.177, 11.502], [1.081, 0.402, 11.541], [4.183, 9.732, 8.168], [6.335, 2.605, 13.909], [0.881, 2.665, 6.036], [4.234, 6.1, 6.113], [7.162, 0.218, 12.047], [3.664, 2.739, 13.323], [3.461, 7.981, 10.02], [3.409, 6.325, 9.901], [3.01, 3.944, 6.643], [10.464, 6.344, 6.792], [6.355, 4.455, 5.428], [4.367, 0.51, 7.206], [0.777, 4.172, 12.615], [0.69, 0.739, 9.987], [6.241, 6.488, 9.191], [2.219, 2.569, 6.955], [7.271, 3.165, 5.843], [0.367, 2.169, 9.255], [5.89, 8.07, 9.153], [9.401, 7.14, 5.786], [5.075, 1.674, 8.109], [8.99, 10.039, 17.874], [9.156, 10.106, 23.373], [3.84, 7.236, 20.175], [6.092, 10.276, 17.829], [5.656, 8.643, 21.98], [9.002, 6.073, 19.671], [2.156, 0.866, 21.793], [2.157, 3.391, 21.981], [7.407, 0.9, 23.749], [7.476, 8.784, 18.417], [7.175, 5.04, 19.4], [5.724, 7.625, 18.03], [7.405, 7.524, 22.27], [3.904, 6.15, 23.741], [1.274, 4.636, 16.322], [3.752, 3.169, 18.247], [2.156, 10.108, 23.374], [3.907, 8.958, 23.801], [9.154, 0.86, 21.79], [5.747, 0.84, 19.608], [0.399, 9.949, 19.787], [8.974, 7.386, 18.24], [2.226, 1.152, 14.441], [7.361, 7.438, 20.158], [9.266, 0.727, 19.681], [3.906, 0.9, 23.744], [2.156, 8.641, 21.982], [7.441, 10.078, 19.963], [5.657, 6.117, 21.788], [2.272, 6.032, 19.632], [3.906, 2.275, 22.274], [9.156, 3.386, 21.985], [5.656, 4.86, 23.37], [7.403, 3.71, 23.8], [3.905, 7.526, 22.271], [0.544, 3.322, 17.851], [7.405, 8.958, 23.796], [4.176, 9.244, 17.482], [3.931, 2.068, 20.074], [0.407, 3.707, 23.8], [7.476, 2.12, 20.049], [5.657, 10.109, 23.373], [9.158, 8.637, 21.982], [0.403, 6.148, 23.75], [9.291, 8.657, 15.054], [1.841, 6.83, 17.911], [9.16, 6.11, 21.789], [2.158, 0.498, 19.685], [2.15, 6.114, 21.791], [3.907, 3.71, 23.799], [9.607, 4.574, 18.502], [1.989, 6.49, 15.862], [0.406, 7.521, 22.275], [3.623, 7.661, 16.21], [5.607, 6.317, 19.639], [2.173, 9.674, 17.888], [0.407, 8.957, 23.801], [7.406, 6.151, 23.741], [8.049, 10.424, 14.998], [2.156, 4.858, 23.373], [7.405, 2.273, 22.275], [3.479, 3.148, 16.27], [1.971, 4.159, 19.034], [0.406, 2.272, 22.274], [5.656, 3.392, 21.979], [2.143, 5.846, 13.866], [9.345, 2.018, 18.028], [0.402, 2.001, 20.157], [5.659, 0.866, 21.792], [9.156, 4.858, 23.373], [0.404, 0.898, 23.745], [4.078, 10.078, 19.476], [0.351, 8.489, 18.067], [0.335, 7.5, 15.73], [0.624, 9.408, 11.913], [8.07, 2.763, 15.716], [5.648, 2.325, 17.994], [4.743, 0.348, 13.665], [5.555, 9.266, 15.569], [2.05, 1.785, 18.125], [0.425, 6.952, 20.099], [7.616, 3.376, 18.168], [8.9, 3.036, 13.021], [7.785, 7.852, 15.958], [5.744, 7.308, 15.875], [7.58, 4.931, 14.082], [4.331, 5.005, 18.846], [9.296, 1.013, 16.203], [5.765, 0.957, 15.799], [1.861, 0.602, 16.339], [6.537, 9.326, 13.525], [2.091, 3.308, 14.943]]}, "structure_after_r2SCAN": {"cell_angstrom": [10.5, 10.5, 29.0], "elements": "O Si O O O O O O O O O O O Si Si Si O O Si Si O O O O Si Si O Si Si O Si O Si O O O O Si O Si Si O O O Si O O O O O Si O O O O O O O Si O Si O Si O O Si Si Si Si O O O O Hf O O O Hf O O O Hf O O Hf O O Hf Hf O O Hf O O O O Hf O O O O Hf Hf O Hf O Hf Hf O Hf O O O Hf O O Hf O O Hf O O O Hf Hf O Hf O O O O Hf Hf O O Hf O O O O O Hf O O Y O O O O O O O O Y O O Sc O O Sc Y Sc Y Sc", "tags": "10011000111011110011001000001110011011000111110101101001111000011100110012112122211122112221111112212122222121121222112122112111221221122111222111111111111111111111", "positions_angstrom": [[8.936, 8.494, 12.942], [8.002, 7.991, 6.085], [7.133, 3.147, 7.456], [7.852, 6.512, 9.496], [2.475, 5.747, 11.06], [8.863, 3.274, 5.548], [6.727, 7.056, 5.698], [1.797, 2.548, 8.535], [9.341, 8.448, 10.241], [3.759, 0.685, 16.225], [6.01, 7.331, 13.4], [3.029, 1.208, 6.621], [0.042, 10.332, 15.461], [6.203, 1.019, 10.953], [10.219, 3.013, 12.006], [5.114, 3.299, 12.544], [7.755, 9.486, 5.423], [6.931, 1.698, 5.199], [6.066, 5.741, 13.641], [3.278, 1.311, 13.06], [6.109, 5.636, 7.831], [7.339, 0.576, 7.559], [10.285, 3.166, 10.387], [2.779, 5.827, 8.436], [5.842, 5.8, 6.244], [6.678, 1.872, 8.326], [9.803, 2.257, 8.004], [6.895, 0.259, 6.0], [4.665, 9.049, 9.528], [0.242, 6.81, 11.949], [1.404, 5.716, 12.288], [10.271, 7.116, 8.216], [10.006, 3.238, 6.685], [2.594, 0.697, 11.709], [5.489, 5.534, 15.131], [5.298, 10.439, 6.003], [5.294, 4.892, 12.466], [7.737, 3.541, 13.947], [10.113, 4.796, 7.131], [2.876, 5.554, 6.837], [8.895, 7.682, 8.874], [7.15, 1.72, 9.82], [0.447, 2.484, 15.799], [5.215, 10.228, 10.522], [10.003, 8.261, 11.726], [0.203, 1.513, 12.34], [8.03, 8.326, 7.669], [4.982, 5.885, 10.036], [1.516, 6.285, 6.252], [5.283, 2.35, 11.263], [1.012, 0.421, 11.448], [4.183, 9.732, 8.168], [6.25, 2.842, 13.667], [0.881, 2.665, 6.036], [4.234, 6.1, 6.113], [7.172, 0.472, 12.054], [3.58, 2.981, 12.991], [3.484, 8.011, 10.025], [3.413, 6.357, 9.876], [3.01, 3.944, 6.643], [10.464, 6.344, 6.792], [6.355, 4.455, 5.428], [4.367, 0.51, 7.206], [0.752, 4.186, 12.544], [0.589, 0.712, 9.901], [6.245, 6.505, 9.182], [2.219, 2.569, 6.955], [7.271, 3.165, 5.843], [0.363, 2.17, 9.221], [5.909, 8.092, 9.158], [9.401, 7.14, 5.786], [5.075, 1.674, 8.109], [8.991, 10.194, 17.541], [9.072, 10.362, 23.032], [3.758, 7.484, 19.852], [6.017, 10.496, 17.488], [5.572, 8.898, 21.639], [8.904, 6.282, 19.355], [2.072, 1.121, 21.452], [2.073, 3.646, 21.641], [7.323, 1.155, 23.408], [7.408, 8.975, 18.021], [7.072, 5.293, 19.043], [5.602, 7.861, 17.724], [7.321, 7.78, 21.929], [3.821, 6.406, 23.4], [1.17, 4.851, 16.143], [3.673, 3.413, 17.913], [2.073, 10.363, 23.034], [3.824, 9.214, 23.46], [9.07, 1.115, 21.45], [5.689, 1.066, 19.265], [0.347, 10.225, 19.525], [8.919, 7.572, 17.926], [2.146, 1.462, 14.178], [7.273, 7.688, 19.812], [9.174, 0.934, 19.35], [3.823, 1.156, 23.404], [2.073, 8.896, 21.642], [7.376, 10.315, 19.589], [5.573, 6.372, 21.447], [2.222, 6.22, 19.344], [3.822, 2.531, 21.933], [9.072, 3.641, 21.644], [5.572, 5.115, 23.029], [7.319, 3.965, 23.459], [3.821, 7.782, 21.931], [0.436, 3.481, 17.666], [7.321, 9.214, 23.456], [4.081, 9.469, 17.136], [3.853, 2.292, 19.744], [0.324, 3.962, 23.459], [7.376, 2.365, 19.727], [5.573, 10.364, 23.032], [9.074, 8.893, 21.641], [0.32, 6.404, 23.409], [9.164, 8.908, 14.907], [1.783, 7.058, 17.664], [9.076, 6.365, 21.448], [2.136, 0.729, 19.353], [2.067, 6.37, 21.45], [3.823, 3.965, 23.459], [9.51, 4.761, 18.247], [1.835, 6.698, 15.668], [0.322, 7.776, 21.934], [3.521, 7.802, 15.923], [5.518, 6.566, 19.317], [2.075, 9.895, 17.561], [0.323, 9.212, 23.46], [7.322, 6.406, 23.4], [7.881, 10.646, 14.811], [2.072, 5.114, 23.032], [7.321, 2.528, 21.934], [3.444, 3.44, 15.95], [1.907, 4.36, 18.764], [0.323, 2.528, 21.933], [5.572, 3.648, 21.638], [2.102, 5.865, 13.747], [9.203, 2.203, 17.717], [0.286, 2.307, 19.775], [5.575, 1.122, 21.452], [9.072, 5.113, 23.033], [0.32, 1.153, 23.404], [4.009, 10.307, 19.14], [0.294, 8.682, 17.914], [0.211, 7.747, 15.542], [0.65, 9.411, 11.86], [7.971, 3.023, 15.468], [5.564, 2.538, 17.665], [4.666, 0.617, 13.434], [5.363, 9.443, 15.294], [2.01, 2.006, 17.803], [0.344, 7.196, 19.786], [7.518, 3.617, 17.833], [8.846, 3.115, 12.843], [7.605, 8.148, 15.825], [5.602, 7.465, 15.628], [7.594, 5.132, 13.693], [4.228, 5.253, 18.538], [9.216, 1.274, 15.876], [5.68, 1.214, 15.536], [1.756, 0.836, 16.027], [6.373, 9.501, 13.345], [1.975, 3.608, 14.697]]}, "run_times": ["melt and quench of 2 cells with the learned potential PET-MAD, 64 runs (164 atoms): 2,066 to 5,312 s each on 4 vCPUs (AMD EPYC, Intel Xeon).", "r²SCAN relaxation, 128 runs (164 atoms): 88 to 698 s each on 16 vCPUs (AMD EPYC, Intel Xeon).", "HSE06 single point, 4 runs (164 atoms): 453 to 908 s each on 16 vCPUs (AMD EPYC, Intel Xeon)."]}